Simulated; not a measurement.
{"pair": "Mg–Re", "atomic_numbers": [12, 75], "series": ["Short-range repulsion between Mg and another atom", "Short-range repulsion between Re and another atom"], "about": "The energy of two neutral atoms as they're pushed together, over that of the separate atoms in the same method. It sets how an ion scatters and slows in plasma etching, sputtering and implantation. Each value is that of the lowest electronic state found with the nuclei at rest. A real collision can be too fast to stay in that state, and can eject electrons, and in a solid the neighbours change the last few eV.", "method": "All-electron calculations in PySCF, spin-unrestricted, with scalar relativity (spin-free X2C), Gaussian nuclei, density fitting and no spin–orbit coupling. The basis is Dyall's uncontracted all-electron triple-zeta one, to which we added even-tempered diffuse functions, and d and f functions in its gaps. It has no counterpoise correction. Of the functionals, r²SCAN is the main one, and only ωB97M-V has a term for dispersion.", "search": "At each distance r²SCAN searched the spins and the numbers of filled σ, π, δ and φ orbitals, in the like double-zeta basis, with real orbitals and the symmetry C2v. It moved one electron at a time, tried the neighbouring distances' configurations and orbitals, and tried opposite spins on the two atoms. The other methods ranked up to twelve of its configurations within 2 eV of its lowest, in that basis. Its own lowest few and each of theirs were then run in the triple-zeta basis, where each method gives its lowest. They all start from r²SCAN's orbitals, so they can miss a state that it puts higher or lacks, as where Hartree–Fock would part the two spins further, or slide into another of the same symmetry. No solution's stability was tested, so one may be a saddle point, and too high. For each free atom, up to eight within 2 eV were run in every method. A d-block atom was also run from every high-spin filling of its s and d orbitals, and of their hybrids. Under about 100 eV, Hartree–Fock then made a like search of its own for the pair, and gives the lower of its two results. MP2 and CCSD(T) weren't run on that search's states.", "correlated_methods": "CCSD(T) is unrestricted MP2 in the triple-zeta basis, plus the difference between CCSD(T) and MP2 in the double-zeta one, without its highest empty orbitals. For the pair it's the lowest over the configurations that are lowest in r²SCAN, ωB97M-V or MP2. A run with an amplitude over 0.6 has broken down, and isn't counted, for the pair or for an atom. CCSD(T) also needs the same Hartree–Fock determinant in both bases. So under 100 eV it isn't given where a jump in the difference between their MP2 correlation energies suggests otherwise, as at about 0.2% of points. MP2 and CCSD(T) correlate the outer 35 of the 87 electrons, and are given only at distances where a gap still lies between those and the rest. In MP2 tests of four heavy pairs that freeze shallow shells, that raised the repulsion by up to 4% at 20 to 110 eV, and by up to 16% at a few eV.", "formulas": "ZBL, Kr–C and Molière aren't calculations of this pair. They're the general screened Coulomb formulas that simulators of sputtering and implantation use, with the last two on Firsov's screening length, as in SDTrimSP's manual (Mutzke et al., report IPP 2019-02).", "numerical_checks": "A sample of 89 pairs was searched again, about twice as widely. Atoms with open d shells are the hardest to search, and there is one such atom in 39 of those pairs, and two in 14. Of the sample's 1845 distances, the second search was over 0.05 eV lower at 5 (at worst by 0.08 eV, for Mg–La at 2.2 Å, or 4% of its energy of 2.11 eV), and the first at 4 (at worst by 0.12 eV, for Br–Zr at 2 Å, or 7.1% of its energy of -1.67 eV). At 24 test geometries of 12 pairs, a much finer grid, exact integrals on the same density, and dropping fewer nearly dependent functions each moved r²SCAN's repulsion by at most 0.004 eV, and at most 0.7%.", "lab_check": "This sort of pair hasn't been checked against measurements, which we have only for pairs of noble gases. Pairs of noble gases missed our check against 26 curves of 14 pairs, which were fitted to the scattering of fast beams between 1954 and 1974, and mostly come from one review (Leonas, Sov. Phys. Usp. 15, 266 (1973)). At the middles of those curves, from 0.4 to 78 eV, r²SCAN's closest approach is off by a mean 5.4% (the mark was 5%, the signed mean is +3.7% and the worst 13%), CCSD(T)'s by 5.4% and the ZBL formula's by 9.7%. In its changes between pairs, of a mean 0.61 Å, r²SCAN is off by 21% (the mark was a third), with the right sign in 219 of the 222 over 0.1 Å.", "doubts": ["All the methods lack spin–orbit coupling, which is strong in Re. In rough tests of six pairs with W, Pt, Pb or Bi (smeared r²SCAN without spin, in the double-zeta basis), it raised the repulsion by 8 to 48% at 2 to 5 eV, and moved it by up to 5% near 35 eV, and by at most 0.6% over 200 eV. So the last few eV are probably too low, and the free atom's spin needn't be the real one's.", "Some of these results are doubtful; see the notes after them."], "free_atoms_in_r²SCAN": {"Mg": {"spin": 0, "highest_filled_level_eV": -4.82}, "Re": {"spin": 5, "highest_filled_level_eV": -4.91}}, "energies_eV": [{"distance_Å": 0.25, "r²SCAN": 8533.5, "LDA": 8520.4, "PBE0": 8531.6, "ωB97M-V": 8534.9, "Hartree–Fock": 8538.5, "ZBL": 9255.1, "Kr–C": 8690.0, "Molière": 8766.0}, {"distance_Å": 0.3, "r²SCAN": 5423.4, "LDA": 5413.3, "PBE0": 5421.7, "ωB97M-V": 5424.2, "Hartree–Fock": 5425.3, "ZBL": 5988.6, "Kr–C": 5625.5, "Molière": 5897.5}, {"distance_Å": 0.35, "r²SCAN": 3622.0, "LDA": 3613.2, "PBE0": 3620.8, "ωB97M-V": 3622.9, "Hartree–Fock": 3624.9, "ZBL": 4045.5, "Kr–C": 3794.0, "Molière": 4150.6}, {"distance_Å": 0.4, "r²SCAN": 2520.6, "LDA": 2512.6, "PBE0": 2519.7, "ωB97M-V": 2521.6, "Hartree–Fock": 2524.6, "ZBL": 2826.5, "Kr–C": 2640.6, "Molière": 3014.4}, {"distance_Å": 0.45, "r²SCAN": 1802.7, "LDA": 1795.5, "PBE0": 1802.2, "ωB97M-V": 1804.0, "Hartree–Fock": 1807.3, "ZBL": 2028.9, "Kr–C": 1885.0, "Molière": 2239.0}, {"distance_Å": 0.5, "r²SCAN": 1308.0, "LDA": 1301.8, "PBE0": 1307.6, "ωB97M-V": 1309.1, "Hartree–Fock": 1312.1, "ZBL": 1489.0, "Kr–C": 1374.2, "Molière": 1690.9}, {"distance_Å": 0.6, "r²SCAN": 714.3, "LDA": 709.7, "PBE0": 714.1, "ωB97M-V": 715.5, "Hartree–Fock": 717.2, "ZBL": 844.7, "Kr–C": 768.3, "Molière": 998.7}, {"distance_Å": 0.7, "r²SCAN": 417.8, "LDA": 414.0, "PBE0": 417.7, "ωB97M-V": 418.8, "Hartree–Fock": 420.7, "ZBL": 504.9, "Kr–C": 452.7, "Molière": 609.2}, {"distance_Å": 0.8, "r²SCAN": 260.2, "LDA": 256.7, "PBE0": 260.3, "ωB97M-V": 261.4, "Hartree–Fock": 264.4, "ZBL": 313.7, "Kr–C": 277.3, "Molière": 379.9}, {"distance_Å": 0.9, "r²SCAN": 167.1, "LDA": 164.1, "PBE0": 167.4, "ωB97M-V": 168.4, "Hartree–Fock": 171.9, "ZBL": 200.9, "Kr–C": 174.9, "Molière": 240.8}, {"distance_Å": 1.0, "r²SCAN": 108.8, "LDA": 105.8, "PBE0": 109.1, "ωB97M-V": 109.9, "Hartree–Fock": 113.7, "MP2": 109.4, "CCSD(T)": 110.1, "ZBL": 131.9, "Kr–C": 112.7, "Molière": 154.5}, {"distance_Å": 1.1, "r²SCAN": 71.02, "LDA": 68.68, "PBE0": 71.44, "ωB97M-V": 72.11, "Hartree–Fock": 76.03, "MP2": 71.44, "CCSD(T)": 72.06, "ZBL": 88.39, "Kr–C": 73.89, "Molière": 100.2}, {"distance_Å": 1.2, "r²SCAN": 46.34, "LDA": 44.36, "PBE0": 46.77, "ωB97M-V": 47.35, "Hartree–Fock": 50.83, "MP2": 46.76, "CCSD(T)": 47.28, "ZBL": 60.37, "Kr–C": 49.06, "Molière": 65.5}, {"distance_Å": 1.3, "r²SCAN": 30.85, "LDA": 29.17, "PBE0": 31.29, "ωB97M-V": 31.8, "Hartree–Fock": 34.63, "MP2": 31.32, "CCSD(T)": 31.73, "ZBL": 41.94, "Kr–C": 32.9, "Molière": 43.13}, {"distance_Å": 1.4, "r²SCAN": 21.02, "LDA": 19.71, "PBE0": 21.46, "ωB97M-V": 21.97, "Hartree–Fock": 24.39, "MP2": 21.61, "CCSD(T)": 21.94, "ZBL": 29.59, "Kr–C": 22.24, "Molière": 28.56}, {"distance_Å": 1.5, "r²SCAN": 14.29, "LDA": 13.15, "PBE0": 14.76, "ωB97M-V": 15.3, "Hartree–Fock": 17.63, "MP2": 14.83, "CCSD(T)": 15.15, "ZBL": 21.17, "Kr–C": 15.13, "Molière": 19.01}, {"distance_Å": 1.6, "r²SCAN": 9.692, "LDA": 8.785, "PBE0": 10.18, "ωB97M-V": 10.75, "Hartree–Fock": 12.87, "MP2": 10.6, "CCSD(T)": 10.74, "ZBL": 15.35, "Kr–C": 10.35, "Molière": 12.71}, {"distance_Å": 1.8, "r²SCAN": 4.447, "LDA": 3.78, "PBE0": 4.937, "ωB97M-V": 5.582, "Hartree–Fock": 7.149, "MP2": 5.732, "CCSD(T)": 5.576, "ZBL": 8.35, "Kr–C": 4.909, "Molière": 5.749}, {"distance_Å": 2.0, "r²SCAN": 2.016, "LDA": 1.466, "PBE0": 2.475, "ωB97M-V": 3.089, "Hartree–Fock": 4.06, "MP2": 2.94, "CCSD(T)": 2.999, "ZBL": 4.725, "Kr–C": 2.359, "Molière": 2.632}, {"distance_Å": 2.2, "r²SCAN": 0.567, "LDA": 0.375, "PBE0": 0.952, "ωB97M-V": 1.629, "Hartree–Fock": 2.397, "MP2": 1.472, "CCSD(T)": 1.555, "ZBL": 2.759, "Kr–C": 1.146, "Molière": 1.217}, {"distance_Å": 2.4, "r²SCAN": -0.098, "LDA": -0.197, "PBE0": 0.285, "ωB97M-V": 0.83, "Hartree–Fock": 1.478, "MP2": 1.118, "CCSD(T)": 0.852, "ZBL": 1.652, "Kr–C": 0.562, "Molière": 0.568}, {"distance_Å": 2.6, "r²SCAN": -0.291, "LDA": -0.489, "PBE0": 0.065, "ωB97M-V": 0.39, "Hartree–Fock": 0.948, "MP2": 0.617, "CCSD(T)": 0.365, "ZBL": 1.008, "Kr–C": 0.277, "Molière": 0.267}], "closest_approach": {"about": "The turning point of a head-on collision with that energy in the centre-of-mass frame, by interpolating each method's energies.", "values": [{"energy_eV": 1, "distance_Å": {"r²SCAN": 2.124, "LDA": 2.069, "PBE0": 2.191, "ωB97M-V": 2.347, "Hartree–Fock": 2.575, "MP2": 2.45, "CCSD(T)": 2.351, "ZBL": 2.603, "Kr–C": 2.238, "Molière": 2.251}, "formulas'_errors_in_%_of_r²SCAN's_distance": {"ZBL": 22.6, "Kr–C": 5.4, "Molière": 6.0}, "of_the_methods_but_Hartree–Fock": {"spread_in_%_of_r²SCAN's_distance": 17.9, "against_ZBL": "all stop the atoms closer together"}}, {"energy_eV": 3, "distance_Å": {"r²SCAN": 1.905, "LDA": 1.852, "PBE0": 1.948, "ωB97M-V": 2.01, "Hartree–Fock": 2.113, "MP2": 1.994, "CCSD(T)": 2.0, "ZBL": 2.168, "Kr–C": 1.934, "Molière": 1.966}, "formulas'_errors_in_%_of_r²SCAN's_distance": {"ZBL": 13.8, "Kr–C": 1.5, "Molière": 3.2}, "of_the_methods_but_Hartree–Fock": {"spread_in_%_of_r²SCAN's_distance": 8.3, "against_ZBL": "all stop the atoms closer together"}}, {"energy_eV": 10, "distance_Å": {"r²SCAN": 1.592, "LDA": 1.568, "PBE0": 1.605, "ωB97M-V": 1.621, "Hartree–Fock": 1.684, "MP2": 1.618, "CCSD(T)": 1.621, "ZBL": 1.739, "Kr–C": 1.609, "Molière": 1.66}, "formulas'_errors_in_%_of_r²SCAN's_distance": {"ZBL": 9.3, "Kr–C": 1.1, "Molière": 4.3}, "of_the_methods_but_Hartree–Fock": {"spread_in_%_of_r²SCAN's_distance": 3.3, "against_ZBL": "all stop the atoms closer together"}}, {"energy_eV": 30, "distance_Å": {"r²SCAN": 1.307, "LDA": 1.293, "PBE0": 1.311, "ωB97M-V": 1.315, "Hartree–Fock": 1.34, "MP2": 1.311, "CCSD(T)": 1.315, "ZBL": 1.396, "Kr–C": 1.323, "Molière": 1.388}, "formulas'_errors_in_%_of_r²SCAN's_distance": {"ZBL": 6.8, "Kr–C": 1.2, "Molière": 6.2}, "of_the_methods_but_Hartree–Fock": {"spread_in_%_of_r²SCAN's_distance": 1.7, "against_ZBL": "all stop the atoms closer together"}}, {"energy_eV": 100, "distance_Å": {"r²SCAN": 1.02, "LDA": 1.013, "PBE0": 1.021, "ωB97M-V": 1.022, "Hartree–Fock": 1.032, "MP2": 1.021, "CCSD(T)": 1.023, "ZBL": 1.069, "Kr–C": 1.028, "Molière": 1.1}, "formulas'_errors_in_%_of_r²SCAN's_distance": {"ZBL": 4.8, "Kr–C": 0.8, "Molière": 7.9}, "of_the_methods_but_Hartree–Fock": {"spread_in_%_of_r²SCAN's_distance": 0.9, "against_ZBL": "all stop the atoms closer together"}}, {"energy_eV": 300, "distance_Å": {"r²SCAN": 0.769, "LDA": 0.766, "PBE0": 0.769, "ωB97M-V": 0.77, "Hartree–Fock": 0.772, "ZBL": 0.81, "Kr–C": 0.783, "Molière": 0.851}, "formulas'_errors_in_%_of_r²SCAN's_distance": {"ZBL": 5.3, "Kr–C": 1.9, "Molière": 10.7}, "of_the_methods_but_Hartree–Fock": {"spread_in_%_of_r²SCAN's_distance": 0.5, "against_ZBL": "all stop the atoms closer together"}}, {"energy_eV": 1000, "distance_Å": {"r²SCAN": 0.543, "LDA": 0.542, "PBE0": 0.543, "ωB97M-V": 0.543, "Hartree–Fock": 0.544, "ZBL": 0.569, "Kr–C": 0.553, "Molière": 0.6}, "formulas'_errors_in_%_of_r²SCAN's_distance": {"ZBL": 4.8, "Kr–C": 1.9, "Molière": 10.4}, "of_the_methods_but_Hartree–Fock": {"spread_in_%_of_r²SCAN's_distance": 0.2, "against_ZBL": "all stop the atoms closer together"}}, {"energy_eV": 3000, "distance_Å": {"r²SCAN": 0.3754, "LDA": 0.375, "PBE0": 0.3754, "ωB97M-V": 0.3755, "Hartree–Fock": 0.3756, "ZBL": 0.3914, "Kr–C": 0.382, "Molière": 0.4008}, "formulas'_errors_in_%_of_r²SCAN's_distance": {"ZBL": 4.3, "Kr–C": 1.7, "Molière": 6.8}, "of_the_methods_but_Hartree–Fock": {"spread_in_%_of_r²SCAN's_distance": 0.1, "against_ZBL": "all stop the atoms closer together"}}]}, "momentum_transfer_cross_section": {"about": "The classical scattering integral of 1 − cos θ over the impact area, at that energy in the centre-of-mass frame, by our own quadrature. A calculated curve counts only where it's positive, so the pair's attraction is left out. The nuclear stopping is the energy that the moving atom loses to one at rest, integrated over the impact area, and so is that area times half its loss in a head-on collision. It's for the elements' mean masses, and leaves out electronic stopping.", "values": [{"energy_eV": 100, "area_Å²": {"r²SCAN": 3.82, "LDA": 3.77, "PBE0": 3.82, "ωB97M-V": 3.83, "CCSD(T)": 3.83, "ZBL": 4.22, "Kr–C": 3.89, "Molière": 4.39}, "formulas'_errors_in_%_of_r²SCAN's_area": {"ZBL": 10.5, "Kr–C": 1.8, "Molière": 14.9}, "nuclear_stopping": {"Mg on Re": {"energy_in_the_laboratory_eV": 113, "eV_Å²": {"r²SCAN": 88.2, "ZBL": 97.5}}, "Re on Mg": {"energy_in_the_laboratory_eV": 866, "eV_Å²": {"r²SCAN": 676.0, "ZBL": 747.0}}}}, {"energy_eV": 300, "area_Å²": {"r²SCAN": 2.28, "LDA": 2.26, "PBE0": 2.28, "ωB97M-V": 2.28, "ZBL": 2.5, "Kr–C": 2.33, "Molière": 2.73}, "formulas'_errors_in_%_of_r²SCAN's_area": {"ZBL": 9.6, "Kr–C": 2.5, "Molière": 19.9}, "nuclear_stopping": {"Mg on Re": {"energy_in_the_laboratory_eV": 339, "eV_Å²": {"r²SCAN": 158.0, "ZBL": 173.0}}, "Re on Mg": {"energy_in_the_laboratory_eV": 2598, "eV_Å²": {"r²SCAN": 1210.0, "ZBL": 1320.0}}}}, {"energy_eV": 1000, "area_Å²": {"r²SCAN": 1.16, "LDA": 1.16, "PBE0": 1.16, "ωB97M-V": 1.16, "ZBL": 1.29, "Kr–C": 1.21, "Molière": 1.44}, "formulas'_errors_in_%_of_r²SCAN's_area": {"ZBL": 10.7, "Kr–C": 4.4, "Molière": 23.8}, "nuclear_stopping": {"Mg on Re": {"energy_in_the_laboratory_eV": 1131, "eV_Å²": {"r²SCAN": 268.0, "ZBL": 297.0}}, "Re on Mg": {"energy_in_the_laboratory_eV": 8661, "eV_Å²": {"r²SCAN": 2050.0, "ZBL": 2270.0}}}}, {"energy_eV": 3000, "area_Å²": {"r²SCAN": 0.586, "LDA": 0.584, "PBE0": 0.585, "ωB97M-V": 0.586, "ZBL": 0.637, "Kr–C": 0.606, "Molière": 0.693}, "formulas'_errors_in_%_of_r²SCAN's_area": {"ZBL": 8.8, "Kr–C": 3.4, "Molière": 18.3}, "nuclear_stopping": {"Mg on Re": {"energy_in_the_laboratory_eV": 3392, "eV_Å²": {"r²SCAN": 406.0, "ZBL": 442.0}}, "Re on Mg": {"energy_in_the_laboratory_eV": 25984, "eV_Å²": {"r²SCAN": 3110.0, "ZBL": 3380.0}}}}]}, "electronic_states": {"about": "In r²SCAN. The screening is the energy as a share of the bare nuclei's repulsion. The spin is the excess of electrons with one spin over those with the other, or 2S. Where S² is well over S(S + 1), the determinant mixes several spin states, and its spin needn't be the true ground state's. Other methods' spins are given where their lowest configuration's differs. A dipole is positive if the second atom's end is. The next configuration's energy is over the lowest's, and is given only where one that was run lies within 1 eV. It has to differ in its numbers of σ, π, δ or φ electrons, or of doubly filled orbitals.", "values": [{"distance_Å": 0.25, "screening": 0.165, "electrons": "32 σ, 35 π, 16 δ, 4 φ", "spin": 1, "S²": 0.76, "highest_filled_level_eV": -5.36, "dipole_D": 2.0, "starts_tried": 8}, {"distance_Å": 0.3, "screening": 0.126, "electrons": "32 σ, 35 π, 16 δ, 4 φ", "spin": 1, "S²": 0.76, "highest_filled_level_eV": -5.26, "dipole_D": 0.84, "starts_tried": 6}, {"distance_Å": 0.35, "screening": 0.0978, "electrons": "32 σ, 35 π, 16 δ, 4 φ", "spin": 1, "S²": 0.76, "highest_filled_level_eV": -5.5, "dipole_D": 0.56, "starts_tried": 6}, {"distance_Å": 0.4, "screening": 0.0778, "electrons": "32 σ, 35 π, 16 δ, 4 φ", "spin": 1, "S²": 0.76, "highest_filled_level_eV": -5.7, "dipole_D": -0.19, "next_configuration_eV": 0.44, "starts_tried": 10}, {"distance_Å": 0.45, "screening": 0.0626, "electrons": "31 σ, 36 π, 16 δ, 4 φ", "spin": 1, "S²": 0.75, "highest_filled_level_eV": -5.01, "dipole_D": 2.77, "next_configuration_eV": 0.12, "starts_tried": 14}, {"distance_Å": 0.5, "screening": 0.0505, "electrons": "32 σ, 35 π, 16 δ, 4 φ", "spin": 1, "S²": 0.88, "highest_filled_level_eV": -5.25, "dipole_D": -0.04, "spin_in_other_methods": {"Hartree–Fock": 3}, "next_configuration_eV": 0.4, "starts_tried": 12}, {"distance_Å": 0.6, "screening": 0.0331, "electrons": "33 σ, 34 π, 16 δ, 4 φ", "spin": 3, "S²": 3.76, "highest_filled_level_eV": -4.83, "dipole_D": 1.0, "next_configuration_eV": 0.29, "starts_tried": 14}, {"distance_Å": 0.7, "screening": 0.0226, "electrons": "33 σ, 34 π, 16 δ, 4 φ", "spin": 3, "S²": 3.76, "highest_filled_level_eV": -4.69, "dipole_D": 1.68, "next_configuration_eV": 0.61, "starts_tried": 16}, {"distance_Å": 0.8, "screening": 0.0161, "electrons": "33 σ, 34 π, 16 δ, 4 φ", "spin": 3, "S²": 3.76, "highest_filled_level_eV": -4.16, "dipole_D": 0.96, "next_configuration_eV": 0.16, "starts_tried": 19}, {"distance_Å": 0.9, "screening": 0.0116, "electrons": "33 σ, 34 π, 16 δ, 4 φ", "spin": 3, "S²": 3.76, "highest_filled_level_eV": -3.95, "dipole_D": 0.65, "next_configuration_eV": 0.21, "starts_tried": 20}, {"distance_Å": 1.0, "screening": 0.00839, "electrons": "32 σ, 35 π, 16 δ, 4 φ", "spin": 1, "S²": 0.81, "highest_filled_level_eV": -3.22, "dipole_D": -1.01, "spin_in_other_methods": {"Hartree–Fock": 3, "MP2": 3, "CCSD(T)": 3}, "next_configuration_eV": 0.23, "starts_tried": 20}, {"distance_Å": 1.1, "screening": 0.00603, "electrons": "32 σ, 36 π, 15 δ, 4 φ", "spin": 1, "S²": 0.78, "highest_filled_level_eV": -3.66, "dipole_D": -1.27, "next_configuration_eV": 0.24, "starts_tried": 16}, {"distance_Å": 1.2, "screening": 0.00429, "electrons": "32 σ, 36 π, 15 δ, 4 φ", "spin": 1, "S²": 0.78, "highest_filled_level_eV": -3.6, "dipole_D": -1.2, "spin_in_other_methods": {"Hartree–Fock": 3}, "next_configuration_eV": 0.82, "starts_tried": 16}, {"distance_Å": 1.3, "screening": 0.00309, "electrons": "32 σ, 36 π, 15 δ, 4 φ", "spin": 1, "S²": 0.8, "highest_filled_level_eV": -3.33, "dipole_D": -1.09, "spin_in_other_methods": {"Hartree–Fock": 3}, "next_configuration_eV": 0.37, "starts_tried": 21}, {"distance_Å": 1.4, "screening": 0.00227, "electrons": "33 σ, 36 π, 14 δ, 4 φ", "spin": 3, "S²": 3.78, "highest_filled_level_eV": -3.73, "dipole_D": 1.94, "next_configuration_eV": 0.15, "starts_tried": 19}, {"distance_Å": 1.5, "screening": 0.00165, "electrons": "33 σ, 36 π, 14 δ, 4 φ", "spin": 3, "S²": 3.82, "highest_filled_level_eV": -4.0, "dipole_D": -0.61, "next_configuration_eV": 0.78, "starts_tried": 16}, {"distance_Å": 1.6, "screening": 0.0012, "electrons": "33 σ, 36 π, 14 δ, 4 φ", "spin": 3, "S²": 3.93, "highest_filled_level_eV": -4.36, "dipole_D": -1.18, "starts_tried": 16}, {"distance_Å": 1.8, "screening": 0.000618, "electrons": "33 σ, 36 π, 14 δ, 4 φ", "spin": 3, "S²": 4.01, "highest_filled_level_eV": -3.89, "dipole_D": -1.25, "spin_in_other_methods": {"Hartree–Fock": 5}, "next_configuration_eV": 0.67, "starts_tried": 17}, {"distance_Å": 2.0, "screening": 0.000311, "electrons": "33 σ, 36 π, 14 δ, 4 φ", "spin": 3, "S²": 4.11, "highest_filled_level_eV": -3.53, "dipole_D": -1.47, "spin_in_other_methods": {"PBE0": 5, "ωB97M-V": 5, "Hartree–Fock": 5, "MP2": 5, "CCSD(T)": 5}, "next_configuration_eV": 0.07, "starts_tried": 20}, {"distance_Å": 2.2, "screening": 9.62e-05, "electrons": "34 σ, 35 π, 14 δ, 4 φ", "spin": 5, "S²": 8.82, "highest_filled_level_eV": -4.08, "dipole_D": 0.16, "next_configuration_eV": 0.44, "starts_tried": 20}, {"distance_Å": 2.4, "screening": -1.81e-05, "electrons": "34 σ, 35 π, 14 δ, 4 φ", "spin": 5, "S²": 8.86, "highest_filled_level_eV": -3.72, "dipole_D": -0.03, "spin_in_other_methods": {"Hartree–Fock": 7}, "next_configuration_eV": 0.29, "starts_tried": 19}, {"distance_Å": 2.6, "screening": -5.84e-05, "electrons": "34 σ, 35 π, 14 δ, 4 φ", "spin": 5, "S²": 8.9, "highest_filled_level_eV": -3.43, "dipole_D": -0.27, "spin_in_other_methods": {"Hartree–Fock": 7}, "next_configuration_eV": 0.13, "starts_tried": 19}]}, "convergence_with_the_basis": [{"distance_Å": 0.4, "r²SCAN_eV": {"double_zeta": 2546.2, "triple_zeta": 2520.6, "quadruple_zeta": 2516.7}, "triple_over_quadruple_in_%": 0.2}, {"distance_Å": 0.8, "r²SCAN_eV": {"double_zeta": 263.9, "triple_zeta": 260.2, "quadruple_zeta": 259.5}, "triple_over_quadruple_in_%": 0.3}, {"distance_Å": 1.3, "r²SCAN_eV": {"double_zeta": 31.31, "triple_zeta": 30.85, "quadruple_zeta": 30.73}, "triple_over_quadruple_in_%": 0.4}, {"distance_Å": 2.0, "r²SCAN_eV": {"double_zeta": 2.078, "triple_zeta": 2.016, "quadruple_zeta": 1.998}, "triple_over_quadruple_in_%": 0.9}], "against_VASP": {"about": "How close VASP's PAW files can come. These are other runs than those above: r²SCAN without spin and with Fermi smearing of 0.3 eV, for the pair and its atoms, so that both codes treat spin and occupations alike. The values are free energies. VASP had its PBE-made files, a cubic box of 11 Å and the stated cutoff. Its error is against PySCF with all electrons, and includes those of its frozen cores, its overlapping spheres, its cutoff and its box, and that of PySCF's basis. The box's reached 3.5% in tests with Cs, at 3 eV. VASP's error is given as a percentage only where the all-electron repulsion is over 3 eV. A null is a run that didn't converge or finish, as VASP's may not where its spheres overlap far.", "values": [{"distance_Å": 0.9, "all_electrons_eV": 164.3, "VASP_eV": {"Mg and Re at 400 eV": 42.81, "Mg_pv and Re_pv at 500 eV": 198.5, "Mg_sv_GW and Re_sv_GW at 900 eV": 185.1}, "error_in_%": {"Mg and Re at 400 eV": -73.9, "Mg_pv and Re_pv at 500 eV": 20.9, "Mg_sv_GW and Re_sv_GW at 900 eV": 12.7}}, {"distance_Å": 1.0, "all_electrons_eV": 105.6, "VASP_eV": {"Mg and Re at 400 eV": 32.5, "Mg_pv and Re_pv at 500 eV": 124.4, "Mg_sv_GW and Re_sv_GW at 900 eV": 114.3}, "error_in_%": {"Mg and Re at 400 eV": -69.2, "Mg_pv and Re_pv at 500 eV": 17.8, "Mg_sv_GW and Re_sv_GW at 900 eV": 8.2}}, {"distance_Å": 1.1, "all_electrons_eV": 67.8, "VASP_eV": {"Mg and Re at 400 eV": 25.18, "Mg_pv and Re_pv at 500 eV": 77.58, "Mg_sv_GW and Re_sv_GW at 900 eV": 70.97}, "error_in_%": {"Mg and Re at 400 eV": -62.9, "Mg_pv and Re_pv at 500 eV": 14.4, "Mg_sv_GW and Re_sv_GW at 900 eV": 4.7}}, {"distance_Å": 1.2, "all_electrons_eV": 43.33, "VASP_eV": {"Mg and Re at 400 eV": 19.58, "Mg_pv and Re_pv at 500 eV": 48.32, "Mg_sv_GW and Re_sv_GW at 900 eV": 44.43}, "error_in_%": {"Mg and Re at 400 eV": -54.8, "Mg_pv and Re_pv at 500 eV": 11.5, "Mg_sv_GW and Re_sv_GW at 900 eV": 2.5}}, {"distance_Å": 1.3, "all_electrons_eV": 27.83, "VASP_eV": {"Mg and Re at 400 eV": 15.13, "Mg_pv and Re_pv at 500 eV": 30.24, "Mg_sv_GW and Re_sv_GW at 900 eV": 28.29}, "error_in_%": {"Mg and Re at 400 eV": -45.6, "Mg_pv and Re_pv at 500 eV": 8.7, "Mg_sv_GW and Re_sv_GW at 900 eV": 1.6}}, {"distance_Å": 1.4, "all_electrons_eV": 18.1, "VASP_eV": {"Mg and Re at 400 eV": 11.52, "Mg_pv and Re_pv at 500 eV": 19.15, "Mg_sv_GW and Re_sv_GW at 900 eV": 18.37}, "error_in_%": {"Mg and Re at 400 eV": -36.4, "Mg_pv and Re_pv at 500 eV": 5.8, "Mg_sv_GW and Re_sv_GW at 900 eV": 1.5}}, {"distance_Å": 1.5, "all_electrons_eV": 11.89, "VASP_eV": {"Mg and Re at 400 eV": 8.512, "Mg_pv and Re_pv at 500 eV": 12.32, "Mg_sv_GW and Re_sv_GW at 900 eV": 12.07}, "error_in_%": {"Mg and Re at 400 eV": -28.4, "Mg_pv and Re_pv at 500 eV": 3.6, "Mg_sv_GW and Re_sv_GW at 900 eV": 1.5}}, {"distance_Å": 1.6, "all_electrons_eV": 7.722, "VASP_eV": {"Mg and Re at 400 eV": 5.993, "Mg_pv and Re_pv at 500 eV": 7.959, "Mg_sv_GW and Re_sv_GW at 900 eV": 7.828}, "error_in_%": {"Mg and Re at 400 eV": -22.4, "Mg_pv and Re_pv at 500 eV": 3.1, "Mg_sv_GW and Re_sv_GW at 900 eV": 1.4}}, {"distance_Å": 1.8, "all_electrons_eV": 2.717, "VASP_eV": {"Mg and Re at 400 eV": 2.261, "Mg_pv and Re_pv at 500 eV": 2.832, "Mg_sv_GW and Re_sv_GW at 900 eV": 2.742}}, {"distance_Å": 2.0, "all_electrons_eV": 0.223, "VASP_eV": {"Mg and Re at 400 eV": 0.095, "Mg_pv and Re_pv at 500 eV": 0.255, "Mg_sv_GW and Re_sv_GW at 900 eV": 0.231}}, {"distance_Å": 2.2, "all_electrons_eV": -0.933, "VASP_eV": {"Mg and Re at 400 eV": -0.968, "Mg_pv and Re_pv at 500 eV": -0.921, "Mg_sv_GW and Re_sv_GW at 900 eV": -0.925}}]}, "notes_on_the_results": {"doubts": ["At 2.4, 2.6 Å a coupled-cluster amplitude is over 0.25, so one determinant describes the pair poorly, and MP2 and CCSD(T) are less sure there."]}, "run_times": ["a free atom's levels in PySCF, in r²SCAN and then Hartree–Fock, to choose its frozen core, 2 runs (1 atoms): 2 to 19 s each on 16 vCPUs (AMD EPYC).", "all-electron runs of a free atom in PySCF: a search of its configurations in r²SCAN, and then LDA, PBE0, ωB97M-V, Hartree–Fock, MP2 and CCSD(T), 2 runs (1 atoms): 7 to 233 s each on 16 vCPUs (AMD EPYC, Intel Xeon).", "all-electron runs of the pair at each distance in PySCF: a search of its configurations in r²SCAN, and then LDA, PBE0, ωB97M-V, Hartree–Fock, MP2 and CCSD(T) (2 atoms): 6,164 s on 32 vCPUs (AMD EPYC).", "a search of the pair's configurations, in all-electron Hartree–Fock in PySCF (2 atoms): 4,193 s on 16 vCPUs (AMD EPYC).", "all-electron runs of a free atom in PySCF, from each high-spin filling of its s and d orbitals: r²SCAN, LDA, PBE0, ωB97M-V, Hartree–Fock, MP2 and CCSD(T) (1 atoms): 267 s on 16 vCPUs (Intel Xeon).", "all-electron r²SCAN single points without spin in PySCF, of the pair and its atoms (2 atoms): 151 s on 16 vCPUs (AMD EPYC)."]}